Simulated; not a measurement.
{"formula": "AgTi2Te4", "space_group": "P-1", "property": "altermagnetism and spin splitting", "method": {"name": "r²SCAN+rVV10", "program": "dft", "known_error": "Its classing of a given order agreed with a second analysis for all 137 antiferromagnets in our tests, so it is as sure as the calculated order and structure."}, "notes": ["The values leave out spin–orbit coupling.", "The remaining notes are on the crystal's structure and ground state.", "r²SCAN+rVV10 can give a metal moments that are too large, or that the real one lacks, and can choose the wrong order."], "caution": "The crystal's structure or ground state is in some doubt; see the notes after the results.", "values": {"is_altermagnet": false, "largest_spin_moment_within_a_sphere_μB": 0.52}, "structure": {"cell": {"a": 3.911, "b": 6.883, "c": 7.724, "alpha": 115.5, "beta": 103.18, "gamma": 90.61}, "sites": [["Ag", "1a", 0, 0, 0], ["Ti", "2i", 0.2127, 0.2809, 0.4934], ["Te", "2i", 0.1461, 0.4679, 0.24], ["Te", "2i", 0.3662, 0.0318, 0.7202]], "relaxed_in": "r²SCAN+rVV10", "starting_structure": "a calculated one from the Alexandria database"}, "ground_state": {"method": "r²SCAN+rVV10", "program": "dft", "energy_above_hull_meV_per_atom": 47, "magnetic_order": "antiferromagnetic", "kind_of_order_is_decided_in_this_method": false}, "notes_on_the_results": {"notes": ["In the calculated order, spins are parallel out to 3.43 Å, and opposed in all of the Ti–Ti pairs at 3.69 Å and in all at 3.91 Å. The real crystal's pattern can be another.", "It isn't an altermagnet, since a translation takes one spin's atoms to the other's, which makes the two spins' bands the same at every k-point. None of the orders that were searched is one.", "The remaining notes are on the crystal's structure and ground state.", "The crystal's relaxation began in space group C2/m with 7 atoms in the primitive cell, and didn't keep that symmetry.", "The magnetic order is undecided, since the lowest states are too close to rank with confidence.", "The pattern of the opposed spins is in doubt, since the order that was lowest in rougher runs seems to lack a change of structure by which the ground state gained.", "Against the structure on which the magnetic orders were first compared, the lowest one's relaxation strains the crystal by up to 1.8% and shifts atoms by up to 0.13 Å."]}}